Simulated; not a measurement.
{"title": "an adsorbed IrO₂ taking O from the terrace, and leaving as IrO₃, on Ir(111) with 1 O on the cell's terrace", "sort": "a metal adatom's uptake of a ligand, and its desorption", "process": "chemical etching, by neutral molecules or atoms in a vacuum, with no ions, light or solvent", "equation": "*IrO₂ + *O → IrO₃(g)", "notation": "A star marks an atom or group that is bound to the metal, and (g) one molecule in the gas. The adatom is written with every ligand that touches it, whether or not that also touches the terrace.", "surface": "Ir(111), with one Ir adatom as *IrO₂, and 1 further O on the terrace in each cell (1.0 per nm²). A learned potential relaxed 240 arrangements, and DFT 3 of the lowest that have just those ligands on the adatom, a further O near it and a whole terrace. The lowest that kept those ligands and the terrace in DFT is used, and another form may be lower.", "series": [{"series": "A metal's adatom takes a ligand from the terrace and desorbs (the element that it takes: O; the atoms of that element that it already has: 2; its other ligands, which are O atoms: 0; the atoms of that element on the cell's terrace: 1)", "what_changes": "the metal and its face", "here": "Ir on Ir(111)"}, {"series": "A metal's adatom takes a ligand from the terrace and desorbs (the metal and its face: Ir on Ir(111); the atoms of that element that it already has: 2; its other ligands, which are O atoms: 0; the atoms of that element on the cell's terrace: 1)", "what_changes": "the element that it takes", "here": "O"}, {"series": "A metal's adatom takes a ligand from the terrace and desorbs (the metal and its face: Ir on Ir(111); the element that it takes: O; its other ligands, which are O atoms: 0; the atoms of that element on the cell's terrace: 1)", "what_changes": "the atoms of that element that it already has", "here": 2}, {"series": "A metal's adatom takes a ligand from the terrace and desorbs (the metal and its face: Ir on Ir(111); the element that it takes: O; the atoms of that element that it already has: 2; its other ligands, which are O atoms: 0)", "what_changes": "the atoms of that element on the cell's terrace", "here": 1}], "method": {"slab": "The slab was cut from the bulk crystal, with 4 atomic layers. The lowest 2 are held at the bulk's places. For this record DFT relaxed all but the 32 held atoms of the slab's 68 (Ir₆₅O₃), in a periodic cell of 10.84 by 10.84 Å at 120° (1.02 nm²) that is 22.5 Å high.", "dft": "Plane-wave PAW DFT, with a cutoff of 570 eV (around which the plane waves fade out), a 3×3 mesh of k-points shifted from Γ by 0.5 and 0.5 of a step, Gaussian smearing of 0.2 eV and a dipole correction. Each gas is one molecule in a box, at the same cutoff. Structures were converged on r²SCAN+rVV10's own forces, to 0.03 eV/Å unless a doubt says otherwise, by our optimiser, in which a learned potential only chooses the next point. Each energy is then a single point with a search for lower electronic states, magnetic ones included. The values in rev-vdW-DF2 and RPBE are such single points on r²SCAN+rVV10's structures, and not those methods' own minima or saddles. RPBE has no dispersion term, so can put a state that dispersion binds, as it does a large adsorbed molecule, far too high.", "search": "Paths were searched with the potential PET-MAD (PET-MAD-S 1.6, learned from r²SCAN without spin), with D3(BJ) added. From 2 choices of reacting atoms it relaxed 97 poses with the bonds half made, tried to climb from 5 of them to saddles, and drove the bonds from 10 other starts, and found 12 paths, repeats included. The choices were of these sorts: with O pulled along the terrace; with O pulled off the terrace. 5 of the lowest paths were then tried in DFT. The record gives the lowest, preferring those without side reactions. Each saddle has a negative curvature in DFT, and was followed down on both sides. A lower path, or another reaction altogether, may exist. Beside those counts, a second search from 24 new starts, with another learned potential, offered DFT one further path. A further search with the first potential set a terrace's O down all around the group, and pulled it in from 7 places where it came to rest. That gave no path, or none that looked clearly better, for DFT to follow. The path leaves out a move of over 1 Å on the terrace. So a learned potential tried 266 hops, turns and uptakes, in search of a whole route, with any minima that the terrace's symmetry or an exchange of like atoms relates taken as one. DFT sized 1 route, by a few steps of relaxation at new minima, and across the proposed modes of new saddles.", "zero_point_terms": "They are harmonic, from the vibrations of 9 atoms at and around the reacting bonds, with all the others held.", "warnings": "The optimiser's points go through the program's interface for dynamics, which can warn of a trajectory's energy whenever the search jumps to an unrelated structure. A real change of electronic state at a given structure shows against its single point, and is then listed as a doubt."}, "known_errors": ["This sort of step hasn't been checked against measurements. In a related check of 14 measured bonds of H, O, Cl and I atoms to metals, r²SCAN+rVV10 overbound by a mean 12% (28% in the four with a halogen), where RPBE erred by 5%.", "In 25 such steps whose site and path were searched again, from other seeds and harder, the barrier moved by a mean 0.09 eV (16%). It fell by 0.1 to 0.2 eV in four, and rose by 0.1 to 0.5 eV in six. ", "Energies are electronic ones, extrapolated to no smearing, with no zero-point, thermal or entropy terms and no spin–orbit coupling. They hold for this slab and coverage, and the slab's size wasn't varied for this case.", "The adatom stands for one that a step edge, an ion or earlier etching has supplied, and the cost of making it isn't included. Real metals often etch through a thicker reacted layer, or as dimers and trimers, which weren't calculated.", "In tests on other adsorbates, a slab of six planes bound them more strongly than this one, by a mean 0.11 eV in r²SCAN+rVV10 (5% for CO)."], "doubts": ["The leaving molecule has an open shell, for which semilocal DFT without spin–orbit coupling is less sure. That bears only on the energies to the gas.", "Some of these results are doubtful; see the notes after them."], "reacting_bonds": {"mechanism_searched": "The adatom binds one more O, which may also stay bound to the terrace. The path ends at the adsorbed IrO₃, if that has a minimum, and the desorption is then given only as an energy.", "bonds_to_form": ["Ir65–O68"], "bonds_free_to_break_or_stay": ["Ir64–O68", "Ir61–O68"]}, "outcome": "One saddle was found on the path. The step's largest rise is from the surface before the step to the products apart. The barrier counts from before a move of 2.8 Å to the path's start, whose own saddle wasn't located. At the path's end the new ligand is on 2 terrace atoms.", "values": [{"quantity": "barrier", "definition": "The energy of the saddle less that of the surface before the step. The path itself starts 0.48 eV above the latter, and no saddle between those two was converged.", "eV": {"r²SCAN+rVV10": 1.09, "rev-vdW-DF2": 1.01, "RPBE": 1.04}, "agreement": "The slab's 2 methods with dispersion span 0.08 eV, or 7% of r²SCAN+rVV10's value.", "zero_point_term_to_add_eV": {"r²SCAN+rVV10": -0.02}}, {"quantity": "reverse barrier", "definition": "The energy of the saddle less that of the path's end.", "eV": {"r²SCAN+rVV10": 0.12, "rev-vdW-DF2": 0.1, "RPBE": 0.13}, "agreement": "The slab's 2 methods with dispersion span 0.02 eV, or 17% of r²SCAN+rVV10's value.", "zero_point_term_to_add_eV": {"r²SCAN+rVV10": -0.02}}, {"quantity": "largest rise", "definition": "Each method's own largest rise from one state to a later one, between the reactants and the products, among the states that it calculated. In r²SCAN+rVV10 it's from the surface before the step to the products apart.", "eV": {"r²SCAN+rVV10": 4.15, "rev-vdW-DF2": 3.66, "RPBE": 2.33}, "agreement": "The slab's 2 methods with dispersion span 0.49 eV, or 12% of r²SCAN+rVV10's value.", "zero_point_term_to_add_eV": {"r²SCAN+rVV10": -0.04}}, {"quantity": "reaction energy", "definition": "The energy of the products apart less that of the surface before the step. It's negative where the step releases energy. The surface after was relaxed from this path's end, and may not be in its lowest form.", "eV": {"r²SCAN+rVV10": 4.15, "rev-vdW-DF2": 3.66, "RPBE": 2.33}, "agreement": "The slab's 2 methods with dispersion agree on the sign, and span 0.49 eV, or 12% of r²SCAN+rVV10's value. RPBE, without dispersion, has the same sign as r²SCAN+rVV10.", "zero_point_term_to_add_eV": {"r²SCAN+rVV10": -0.04}}, {"quantity": "reaction energy before anything leaves", "definition": "The energy of the path's end less that of the surface before the step. The path's end may not be the adsorbed product's lowest form.", "eV": {"r²SCAN+rVV10": 0.97, "rev-vdW-DF2": 0.92, "RPBE": 0.91}, "agreement": "The slab's 2 methods with dispersion agree on the sign, and span 0.05 eV, or 5% of r²SCAN+rVV10's value. RPBE, without dispersion, has the same sign as r²SCAN+rVV10.", "zero_point_term_to_add_eV": {"r²SCAN+rVV10": 0.0}}, {"quantity": "desorption energy of what leaves", "definition": "The energy of the products apart less that of the path's end. It includes the surface's relaxation afterwards, and no barrier to it was searched for. The path's end may not be the adsorbed product's lowest form.", "eV": {"r²SCAN+rVV10": 3.19, "rev-vdW-DF2": 2.75, "RPBE": 1.42}, "agreement": "The slab's 2 methods with dispersion agree on the sign, and span 0.44 eV, or 14% of r²SCAN+rVV10's value. RPBE, without dispersion, has the same sign as r²SCAN+rVV10.", "zero_point_term_to_add_eV": {"r²SCAN+rVV10": -0.04}}, {"quantity": "reaction energy to the lowest adsorbed product found", "definition": "The energy of the lowest adsorbed product found, less that of the surface before the step. It came from a later check, which compared the minima that DFT had already met with any new ones that a learned potential proposed and DFT relaxed. No path to it is given. In it the adatom is on 3 terrace atoms, and has O at 1.70 Å (clear of the terrace), O at 1.84 Å (on 1 terrace atom) and O at 1.84 Å (on 1 terrace atom).", "eV": {"r²SCAN+rVV10": 0.77, "rev-vdW-DF2": 0.69, "RPBE": 0.59}, "agreement": "The slab's 2 methods with dispersion agree on the sign, and span 0.08 eV, or 10% of r²SCAN+rVV10's value. RPBE, without dispersion, has the same sign as r²SCAN+rVV10."}, {"quantity": "desorption energy from the lowest adsorbed product found", "definition": "The energy of the products apart less that of this adsorbed product. No barrier to it was searched for.", "eV": {"r²SCAN+rVV10": 3.39, "rev-vdW-DF2": 2.98, "RPBE": 1.74}, "agreement": "The slab's 2 methods with dispersion agree on the sign, and span 0.41 eV, or 12% of r²SCAN+rVV10's value. RPBE, without dispersion, has the same sign as r²SCAN+rVV10."}], "rate_constants": {"about": "log₁₀ of rates in s⁻¹ over one saddle at one site, by harmonic transition-state theory. Each takes its method's energies, and r²SCAN+rVV10's quantum vibrations of the atoms that the zero-point terms cover, with those under 50 cm⁻¹ raised to that. The spread is that of the methods with dispersion. It isn't the whole error, since tunnelling, other paths, anharmonic motion and the other atoms' entropy are left out. None is given where a barrier is too low for the theory, or from a molecule that the method binds by under 3kT. They haven't been checked against measurements, and aren't rates of growth or etching.", "tables": [{"of": "From the surface before the step over the saddle. The products lie above this saddle, so the whole step can be far slower.", "rates": [{"celsius": 25, "log10_per_second": {"r²SCAN+rVV10": -5.5, "rev-vdW-DF2": -4.2, "RPBE": -4.7}, "spread_in_decades": 1.3}, {"celsius": 250, "log10_per_second": {"r²SCAN+rVV10": 2.4, "rev-vdW-DF2": 3.1, "RPBE": 2.8}, "spread_in_decades": 0.7}, {"celsius": 600, "log10_per_second": {"r²SCAN+rVV10": 6.6, "rev-vdW-DF2": 7.0, "RPBE": 6.8}, "spread_in_decades": 0.4}]}, {"of": "Backwards from the path's end over the saddle.", "rates": [{"celsius": 25, "log10_per_second": {"r²SCAN+rVV10": 10.9, "rev-vdW-DF2": 11.2, "RPBE": 10.7}, "spread_in_decades": 0.3}, {"celsius": 250, "log10_per_second": {"r²SCAN+rVV10": 11.7, "rev-vdW-DF2": 11.9, "RPBE": 11.6}, "spread_in_decades": 0.2}, {"celsius": 600, "log10_per_second": {"r²SCAN+rVV10": 12.1, "rev-vdW-DF2": 12.3, "RPBE": 12.1}, "spread_in_decades": 0.2}]}]}, "states": {"about": "All of these are r²SCAN+rVV10's, unless a key names another method. An atom's number is its place in the cell, and a bonded neighbour is any atom within about 1.3 times the sum of the covalent radii, which at a saddle can be a mere contact. Energies count from the surface before the step, with any arriving gas far away. An imaginary wavenumber is from DFT's curvature along a direction that the optimiser's model gave, so its size is a lower limit. Atoms' moments are Hirshfeld's. Where a molecule has no bound empty level, its LUMO is a state of its box. A d band's centre is taken from 10 eV below the Fermi level to 5 eV above. The dipole is the whole cell's, and is positive where its positive end is on top.", "in_order": [{"state": "the surface before the step", "is": "a minimum", "energy_eV": 0.0, "lengths_Å": {"Ir65–O68": 4.34, "Ir64–O68": 2.04, "Ir61–O68": 2.03}, "bonded_neighbours_Å": {"Ir61": "O68 2.03, 9 Ir at 2.65 to 2.76", "Ir64": "O68 2.04, 9 Ir at 2.67 to 2.76", "Ir65": "O66 1.70, O67 1.83, Ir52 2.50, Ir56 2.50, Ir53 2.89", "O68": "Ir61 2.03, Ir49 2.04, Ir64 2.04"}, "bader_charges_e": {"Ir61": 0.2, "Ir64": 0.2, "Ir65": 1.07, "O68": -0.81}, "moments_muB": {"cell": 0.54, "Ir61": 0.0, "Ir64": 0.0, "Ir65": 0.29, "O68": 0.0}, "work_function_eV": 5.94, "d_band_centres_from_the_fermi_level_eV": {"Ir61": -2.51, "Ir64": -2.53, "Ir65": -2.9}, "dipole_e_Å": -0.17}, {"state": "the path's start", "is": "a minimum", "energy_eV": 0.48, "lengths_Å": {"Ir65–O68": 3.0, "Ir64–O68": 2.03, "Ir61–O68": 1.98}, "other_bonds_since_the_reactants": "Ir49–Ir65 formed, and Ir56–Ir65 parted"}, {"state": "the saddle", "is": "a saddle", "energy_eV": 1.09, "lengths_Å": {"Ir65–O68": 2.23, "Ir64–O68": 2.02, "Ir61–O68": 2.47}, "angles_deg": {"Ir64–O68–Ir65": 110, "Ir61–O68–Ir65": 146}, "imaginary_wavenumber_per_cm": 223, "bonded_neighbours_Å": {"Ir61": "9 Ir at 2.64 to 2.77", "Ir64": "O68 2.02, 9 Ir at 2.66 to 2.79", "Ir65": "O66 1.71, O67 1.82, O68 2.23, Ir52 2.55, Ir49 2.60, Ir53 2.95", "O68": "Ir64 2.02, Ir49 2.08, Ir65 2.23"}, "bader_charges_e": {"Ir61": 0.05, "Ir64": 0.22, "Ir65": 1.27, "O68": -0.83}, "moments_muB": {"cell": 0.78, "Ir61": 0.0, "Ir64": 0.0, "Ir65": 0.37, "O68": 0.0}, "work_function_eV": 6.02, "dipole_e_Å": -0.21, "other_bonds_since_the_reactants": "Ir49–Ir65 formed, and Ir56–Ir65 parted"}, {"state": "the path's end", "is": "a minimum", "energy_eV": 0.97, "lengths_Å": {"Ir65–O68": 1.94, "Ir64–O68": 2.13, "Ir61–O68": 2.91}, "bonded_neighbours_Å": {"Ir61": "9 Ir at 2.63 to 2.78", "Ir64": "O68 2.13, 9 Ir at 2.70 to 2.78", "Ir65": "O66 1.71, O67 1.83, O68 1.94, Ir52 2.53, Ir49 2.84, Ir53 3.07", "O68": "Ir65 1.94, Ir49 2.09, Ir64 2.13"}, "bader_charges_e": {"Ir61": -0.03, "Ir64": 0.16, "Ir65": 1.42, "O68": -0.83}, "moments_muB": {"cell": 0.73, "Ir61": 0.0, "Ir64": 0.0, "Ir65": 0.33, "O68": -0.01}, "work_function_eV": 5.89, "dipole_e_Å": -0.14, "other_bonds_since_the_reactants": "Ir49–Ir65 formed, and Ir56–Ir65 parted"}, {"state": "the surface after the step", "is": "a minimum", "bonded_neighbours_Å": {"Ir61": "9 Ir at 2.68 to 2.71", "Ir64": "9 Ir at 2.68 to 2.71"}, "bader_charges_e": {"Ir61": -0.07, "Ir64": -0.07}, "work_function_eV": 5.63, "dipole_e_Å": 0.01}, {"state": "the leaving gas", "is": "a molecule of IrO₃", "lengths_Å": {"Ir65–O68": 1.72}, "bonded_neighbours_Å": {"Ir65": "O66 1.69, O67 1.71, O68 1.72", "O68": "Ir65 1.72"}, "bader_charges_e": {"Ir65": 1.86, "O68": -0.61}, "moments_muB": {"molecule": 1.0, "O68": 0.42, "Ir65": 0.39, "O67": 0.37, "O66": -0.18}, "homo_lumo_gap_eV": {"r²SCAN+rVV10": 1.11}}]}, "structures": {"about": "Positions in Å of the reacting groups and the atoms that hold them, with the vacuum along +z. The minima and saddles are r²SCAN+rVV10's. The slab is periodic in its plane, so two bonded atoms may be printed a cell apart.", "the path's start": "Ir49 0.02 6.30 12.75; Ir52 1.39 3.86 12.64; Ir53 2.78 6.31 12.63; Ir61 -2.77 6.29 12.61; Ir64 -1.39 3.87 12.63; Ir65 1.36 5.22 14.75; O66 0.41 4.63 16.02; O67 2.86 6.26 14.65; O68 -1.50 5.46 13.89", "the saddle": "Ir49 -0.02 6.32 12.66; Ir52 1.37 3.88 12.62; Ir53 2.77 6.29 12.64; Ir61 -2.75 6.29 12.57; Ir64 -1.38 3.88 12.63; Ir65 1.03 5.21 14.77; O66 0.46 4.47 16.20; O67 2.63 6.07 14.65; O68 -1.09 5.25 14.08", "the path's end": "Ir49 -0.05 6.27 12.64; Ir52 1.38 3.86 12.59; Ir53 2.75 6.28 12.65; Ir61 -2.77 6.30 12.54; Ir64 -1.35 3.90 12.65; Ir65 1.11 4.93 14.86; O66 1.09 3.84 16.18; O67 2.55 6.03 14.63; O68 -0.73 5.15 14.27"}, "notes_on_the_results": {"doubts": ["The path's start lies 0.48 eV above the surface before the step. No path up to it was converged, so a higher saddle may lie there."]}, "run_times": ["search for an adatom's site with the learned potential PET-MAD and D3(BJ), 2 runs (68 atoms): 504 to 597 s each on 16 vCPUs (AMD EPYC).", "r²SCAN+rVV10 relaxation, with the learned potential PET-MAD choosing the steps, 10 runs (64 to 68 atoms): 161 to 4,886 s each on 16 vCPUs (AMD EPYC, AMD EPYC 9755, Intel Xeon).", "r²SCAN+rVV10 single point, with a search for lower electronic states, 12 runs (64 to 68 atoms): 508 to 2,938 s each on 16 vCPUs (AMD EPYC, AMD EPYC 9755, Intel Xeon).", "r²SCAN+rVV10 relaxations of a molecule in the DFT code, from several shapes and spins (4 atoms): 1,653 s on 8 vCPUs (AMD EPYC).", "search for the step's paths with the learned potential PET-MAD and D3(BJ) (68 atoms): 901 s on 16 vCPUs (AMD EPYC).", "starts for a second search with the learned potential PET-MAD and D3(BJ) (68 atoms): 262 s on 8 vCPUs (AMD EPYC).", "searches for saddles and their ends with a learned potential, and not DFT, 6 runs (68 atoms): 17 to 132 s each on one shared H100.", "single points on a second search's paths with the learned potential PET-MAD and D3(BJ) (68 atoms): 39 s on 4 vCPUs (Intel Xeon).", "r²SCAN+rVV10 search for saddles and their ends in the DFT code, with the learned potential PET-MAD choosing the steps (68 atoms): 5,276 s on 16 vCPUs (AMD EPYC).", "r²SCAN+rVV10 relaxation of a molecule in the DFT code, with the learned potential PET-MAD choosing the steps, 3 runs (4 atoms): 153 to 422 s each on 8 vCPUs (AMD EPYC, Intel Xeon).", "r²SCAN+rVV10 single point of a molecule in the DFT code, with a search for lower electronic states, 2 runs (4 atoms): 73 to 76 s each on 8 vCPUs (AMD EPYC, Intel Xeon).", "rev-vdW-DF2 single point of a molecule in the DFT code, with a search for lower electronic states (4 atoms): 51 s on 8 vCPUs (AMD EPYC).", "RPBE single point of a molecule in the DFT code, with a search for lower electronic states (4 atoms): 27 s on 8 vCPUs (AMD EPYC).", "rev-vdW-DF2 single point, with a search for lower electronic states, 2 runs (68 atoms): 214 to 631 s each on 16 vCPUs (AMD EPYC, Intel Xeon 6975P-C).", "RPBE single point, with a search for lower electronic states, 2 runs (68 atoms): 277 to 930 s each on 16 vCPUs (AMD EPYC, AMD EPYC 9755).", "rev-vdW-DF2 single points on 3 structures in the DFT code, with a search for lower electronic states (68 atoms): 1,227 s on 16 vCPUs (AMD EPYC).", "RPBE single points on 3 structures in the DFT code, with a search for lower electronic states (68 atoms): 899 s on 16 vCPUs (AMD EPYC).", "r²SCAN+rVV10 force constants by finite differences in the DFT code, 4 runs (64 to 68 atoms): 1,751 to 4,861 s each on 16 vCPUs (AMD EPYC, Intel Xeon).", "r²SCAN+rVV10 force constants by finite differences in the DFT code (4 atoms): 220 s on 8 vCPUs (Intel Xeon).", "search for paths from an adatom's other sides with the learned potential PET-MAD and D3(BJ) (68 atoms): 1,396 s on 16 vCPUs (Intel Xeon).", "relaxations with a learned potential, and not DFT (68 atoms): 1 s on one shared H100.", "r²SCAN+rVV10 rough relaxation of a proposed saddle across its mode in the DFT code, with the learned potential PET-MAD choosing the steps, 3 runs (68 atoms): 1,095 to 2,567 s each on 16 vCPUs (AMD EPYC 9755, Intel Xeon, Intel Xeon 6975P-C).", "r²SCAN+rVV10 rough relaxation of a proposed minimum in the DFT code, with the learned potential PET-MAD choosing the steps, 2 runs (68 atoms): 1,656 to 1,731 s each on 16 vCPUs (AMD EPYC 9755)."]}